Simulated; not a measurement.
{"formula": "ZrMn2C2", "space_group": "P-3m1", "property": "relaxed structure and formation energy", "method": {"name": "r²SCAN", "program": "dft", "known_error": "On magnetic metals in our tests, it missed measured formation enthalpies by 0.08 eV per atom and volumes by 2% on average. Its competing phases and elements may have used any of our builds. Put on one zero, their energies agreed within 0.13 meV per atom in nine of ten, but about one magnetic run in fifty ended in another state."}, "notes": ["A learned potential took the relaxation's first steps, and DFT finished it. No distortion of lower symmetry was looked for, except any that an order of spins or orbitals brings, so the crystal may be unstable against one.", "The hull is built from a list of measured and predicted phases of these elements, in the same method. Most of those were relaxed by a learned potential and then loosely by DFT, which in a few left the potential's cell as it was.", "In our tests the cohesive energies of 22 transition metals missed by 0.4 eV per atom on average, and a compound carries its elements' errors in proportion.", "The states at the Fermi level are averaged over about 0.1 eV.", "Our list of phases has no other structure of this formula, so none was compared.", "r²SCAN can give a metal moments that are too large, or that the real one lacks, and can choose the wrong order."], "structure": {"cell": {"a": 3.306, "c": 5.747}, "sites": [["Zr", "1a", 0, 0, 0], ["Mn", "2d", "1/3", "2/3", 0.3664], ["C", "2d", "1/3", "2/3", 0.7324]], "relaxed_in": "r²SCAN", "before_relaxation": {"source": "a calculated one, made by putting other elements into a structure from the Materials Project or the Crystallography Open Database and relaxing it with the learned potential PET-OMat", "space_group": "P-3m1", "cell": {"a": 3.286, "c": 5.71}, "sites": [["Zr", "1a", 0, 0, 0], ["Mn", "2d", "1/3", "2/3", 0.3715], ["C", "2d", "1/3", "2/3", 0.7303]]}}, "values": {"formation_energy_eV_per_atom": -0.368, "energy_above_hull_meV_per_atom": 80, "cohesive_energy_eV_per_atom": 5.84, "band_gap_eV": 0.0, "states_at_fermi_level_per_eV_per_atom": 0.37, "unenhanced_sommerfeld_coefficient_mJ_per_K2_per_mol_of_atoms": 0.88, "density_g_per_cm3": 6.87, "volume_Å3_per_atom": 10.88, "magnetic_order": "antiferromagnetic", "kind_of_order_is_decided_in_this_method": true, "net_moment_μB_per_formula_unit": 0.0, "dimensions_of_bonding": 3, "is_polar": false, "nearest_neighbours_Å": {"Mn–C": 1.99, "Zr–C": 2.45}, "neighbours": {"Zr": "6 C at 2.45 Å, 6 Mn at 2.84 Å and 6 Zr at 3.31 Å [ZrC₆ octahedron, angles 85 to 95°]", "Mn": "4 C (3 at 1.99 and 1 at 2.10 Å), 3 Mn at 2.45 Å and 3 Zr at 2.84 Å [MnC₄ tetrahedron]", "C": "4 Mn (3 at 1.99 and 1 at 2.10 Å) and 3 Zr at 2.45 Å"}, "lowest_mixture_of_other_formulas": [{"formula": "Mn2C", "space_group": "Pnnm", "share_of_atoms": 0.6, "formation_energy_eV_per_atom": -0.077, "structure_is_by_analogy": true}, {"formula": "ZrC", "space_group": "Fm-3m", "share_of_atoms": 0.4, "formation_energy_eV_per_atom": -1.003, "structure_is_from": "the Materials Project"}], "energy_above_that_mixture_meV_per_atom": 80}, "notes_on_the_results": {"notes": ["Through its 6 C, Zr shares edges with 6 Zr and 6 Mn, and corners with 12 Mn. Through its 4 C, Mn shares edges with 3 Zr and 3 Mn, and corners with 6 Zr and 6 Mn (Mn–C–Mn 112°).", "The formation energy is relative to ω-Zr (lower in r²SCAN than its usual form), antiferromagnetic δ-Mn (lower in r²SCAN than its usual form) and graphite."]}, "run_times": {"relaxation_and_ground_state": ["r²SCAN single point, 16 runs: from 3 s (5 atoms, 196 k-points, spin-polarised) to 24 s (10 atoms, 972 k-points, spin-polarised) on 4 vCPUs, summing to 3.2 min.", "r²SCAN single point, 3 runs (10 atoms, spin-polarised, light settings): from 6 s to 17 s (both of those: 486 k-points) on 16 vCPUs, summing to 35 s.", "r²SCAN single point (20 atoms, 252 k-points, spin-polarised, light settings): 3 s on one H100 GPU.", "r²SCAN relaxation (5 atoms, 972 k-points, spin-polarised, 6 steps): 9 s on 4 vCPUs (AMD EPYC 9R45).", "r²SCAN relaxation, 2 runs (spin-polarised): 6 s (10 atoms, 450 k-points, 5 steps) and 20 s (5 atoms, 847 k-points, 7 steps) on 16 vCPUs.", "r²SCAN single point, 2 runs (10 atoms, spin-polarised, light settings): 9 s (576 k-points) and 11 s (486 k-points) on 16 vCPUs (AMD EPYC).", "r²SCAN single point with band energies (10 atoms, 972 k-points, bands at 230 k-points, spin-polarised): 87 s on 4 vCPUs (Intel Xeon Platinum 8259CL).", "Together these used 41 vCPU-minutes and 3 s of an H100."]}}